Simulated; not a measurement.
{"formula": "LuPtSb", "space_group": "F-43m", "property": "piezoelectric response", "method": {"name": "r²SCAN, from the Berry phases and stresses of strained cells, the Born charges and the vibrations at Γ, at 0 K", "program": "dft", "known_error": "In our tests of r²SCAN on three crystals like wurtzite, d₃₃ was 2 to 20% from the measured one, and a soft crystal's coefficients, or those whose electrons' and atoms' parts largely cancel, can be much further off."}, "notes": ["The values leave out spin–orbit coupling.", "The remaining notes are on the crystal's structure and ground state.", "With spin–orbit coupling a gap in r²SCAN is usually too narrow, so it needn't be nearer the real one than the gap without."], "caution": "Some of these results are doubtful; see the notes after them.", "values": {"largest_longitudinal_e_C_per_m2": null, "largest_longitudinal_d_pC_per_N": null, "largest_shear_d_pC_per_N": null, "size_of_hydrostatic_d_pC_per_N": null, "largest_longitudinal_g_mV_m_per_N": null, "largest_thickness_coupling_k2_percent": null, "largest_shear_thickness_coupling_k2_percent": null, "largest_clamped_film_e31f_C_per_m2": null, "largest_harvesting_figure_GPa": null, "e_C_per_m2": null, "d_pC_per_N": null}, "structure": {"cell": {"a": 6.494}, "sites": [["Lu", "4a", 0, 0, 0], ["Pt", "4c", 0.25, 0.25, 0.25], ["Sb", "4b", 0.5, 0.5, 0.5]], "relaxed_in": "r²SCAN", "starting_structure": "a calculated one from the Materials Project"}, "ground_state": {"method": "r²SCAN", "program": "dft", "energy_above_hull_meV_per_atom": 0, "magnetic_order": "none"}, "notes_on_the_results": {"notes": ["No reliable coefficients were found. A strained cell's Berry phase couldn't be found, as happens where a gap nearly closes.", "Its numbers would have been too unsure to count in any case. In r²SCAN the least direct gap is only 0.13 eV, under our limit of 0.3 eV, below which the response to a field may not be converged.", "The remaining notes are on the crystal's structure and ground state.", "Without spin–orbit coupling, a narrow gap in r²SCAN of a compound of Sb, Te, Hg or Tl can be too wide as well as too narrow."]}, "run_times": {"this_property": ["r²SCAN DFPT Γ-point phonons, permittivity and Born charges with their ground state (3 atoms, 8×8×8 k-mesh, 13×13×13 k-mesh for the density and further k-points of its own for the field's response): 43 s on 4 vCPUs (AMD EPYC).", "r²SCAN single point with Berry-phase polarisation (3 atoms, 10×10×10 k-mesh): 7 s on 4 vCPUs (AMD EPYC).", "r²SCAN single point with Berry-phase polarisation, stopped by an error, 2 runs (3 atoms, 10×10×10 k-mesh): 9 to 12 s each on 16 vCPUs (AMD EPYC).", "Together these used 8.9 vCPU-minutes."]}}